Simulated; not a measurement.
{"formula": "CaMoO4", "space_group": "I4_1/a", "property": "the optical frequencies, with the atoms that move in each", "method": {"name": "lattice dynamics at Γ, starting from the crystal as relaxed in PBEsol", "program": "our DFT code", "run_in": "PBEsol", "as_run": ["Our DFT code calculated the vibrations at Γ by perturbation theory in PBEsol, for the relaxed crystal."], "in_general": "The harmonic frequencies at the zone centre of the primitive cell are calculated in the ground state's own method and magnetic order, for a metal or an insulator. They leave out the longitudinal shift, anharmonicity and the rest of the zone, so they can't show that a crystal is stable. Against 15 or more crystals' measurements, r²SCAN's and HSE06's highest frequency was typically 2 or 3% off, more if soft. Our DFT code gives the force constants, or VASP the forces on displaced atoms, from which our own scripts take them. The scripts impose the crystal's symmetry and the acoustic sum rule, and find the modes."}, "notes": ["Our DFT code calculated the vibrations at Γ by perturbation theory in PBEsol, for the relaxed crystal."], "structure": {"origin_choice": 2, "cell": {"a": 5.205, "c": 11.307}, "sites": [["Ca", "4a", 0, 0.25, 0.125], ["Mo", "4b", 0, 0.25, 0.625], ["O", "16f", 0.1519, 0.0069, 0.7106]], "relaxed_in": "PBEsol", "starting_structure": "a measured one from the Crystallography Open Database"}, "values": {"lowest_optical_vibration_at_Γ_in_cm⁻¹": 105, "highest_vibration_at_Γ_without_the_longitudinal_shift_in_cm⁻¹": 879}, "notes_on_the_results": {"notes": ["Optical vibrations at Γ in cm⁻¹, each with the element that has the largest share of its kinetic energy: 105 (73% Mo), 143 (×2, 96% O), 143 (×2, 62% Mo), 185 (×2, 87% Ca), 186 (64% Ca), 197 (×2, 77% Ca), 205 (100% O), 210 (92% Ca), 237 (80% O), 256 (100% O), 265 (×2, 89% O), 304 (×2, 86% O), 312 (100% O), 320 (95% O), 383 (96% O), 393 (×2, 94% O), 417 (96% O), 418 (100% O), 768 (83% O), 788 (×2, 78% O), 789 (×2, 80% O), 837 (78% O), 876 (100% O), 879 (100% O). In a polar crystal these are the transverse frequencies.", "Each element's frequency in cm⁻¹, if one of its atoms moved in every primitive cell, all in step, with the other atoms held, as a root mean square over sites and directions: Ca 192, Mo 388 and O 500. The root mean square of all the frequencies at Γ, with the three acoustic ones as zero, is 445 cm⁻¹."]}, "run_times": {"this_calculation": ["Our DFT code, PBEsol DFPT Γ-point phonons with their ground state (12 atoms, 75 k-points): 16 s on 16 vCPUs (Intel Xeon)."]}}